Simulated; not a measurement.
{"formula": "AgAuZn", "space_group": "P-6m2", "property": "orbital make-up of the electronic states", "method": {"name": "r²SCAN, with Löwdin's projections of the states", "program": "our DFT code", "known_error": "In our tests on 61 crystals, our DFT code and VASP agreed within 0.05 eV on a centre and 1 point on a share nine times in ten, but another choice of orbitals often changes a share by 10 to 60% of itself, and typically moves a centre by 0.1 eV, or by 0.3 for an early metal's d and 0.7 for a metal's p."}, "notes": ["Our DFT code projects the states on free atoms' orbitals, made orthogonal by Löwdin's method, and our own script averages over energy, so counts and shares are approximate.", "A shell's centre is the mean energy of the middle 80% of its filled states, over all its element's atoms, and its marks are the means around their 10% and 90% points. Its count includes its share of the bonds, so a formally empty shell has one too.", "In our tests against measurement (in arXiv:1505.05245 and arXiv:2007.11150), r²SCAN put the d states of Zn and Cd 1.6 to 3.2 eV too high.", "Energies are from the Fermi level, and states are counted down to −12 eV, or −17 for Zn 3d. A shell may have gaps between its marks, so its centre is a mean and needn't be a level. Weight in a distant band can pull a mark far out, and the centre too.", "Densities of states are of both spins, and are converged to about 5%, except beside narrow peaks and in dips. Those at the Fermi level are averaged over about 0.1 eV, so beside a steep edge they take in its tail.", "These states are calculated without spin–orbit coupling, which would split Au 5d."], "caution": "Some of these results are doubtful; see the notes after them.", "values": {"filled_shells": {"Ag 4d": {"electrons_per_atom": 9.9, "centre_eV": -4.79, "lower_mark_eV": -6.3, "upper_mark_eV": -3.4}, "Au 5d": {"electrons_per_atom": 9.8, "centre_eV": -4.76, "lower_mark_eV": -6.6, "upper_mark_eV": -3.2}, "Zn 3d": {"electrons_per_atom": 10.0, "centre_eV": -7.65, "lower_mark_eV": -7.9, "upper_mark_eV": -6.7}}, "states_at_the_fermi_level_per_eV_per_atom": 0.27, "mean_states_per_eV_per_atom_in_ranges_from_the_fermi_level": {"−1.5 to 0 eV": 0.29, "−0.3 to 0 eV": 0.28, "0 to 0.3 eV": 0.26, "0 to 1.5 eV": 0.22}, "shares_at_the_fermi_level_percent": {"Au 5d": 8, "Ag 4d": 5, "Zn 3d": 1, "the rest": 86}, "states_at_the_fermi_level_per_eV_per_atom_of_its_element": {"Ag 4d": 0.043, "Au 5d": 0.063, "Zn 3d": 0.005}}, "structure": {"cell": {"a": 4.453, "c": 2.888}, "sites": [["Ag", "1a", 0, 0, 0], ["Au", "1d", "1/3", "2/3", 0.5], ["Zn", "1f", "2/3", "1/3", 0.5]], "relaxed_in": "r²SCAN", "starting_structure": "a calculated one from the Alexandria database"}, "ground_state": {"method": "r²SCAN", "program": "our DFT code", "energy_above_hull_meV_per_atom": 48, "magnetic_order": "none"}, "notes_on_the_results": {"notes": ["Within 1.5 eV of the Fermi level the density of states, per eV and atom and averaged over about 0.1 eV, is highest (0.32) at −0.50 eV. Within 1.5 eV of the Fermi level it is lowest (0.18) at +1.05 eV.", "The rest of the states lies in shells that aren't named, such as most elements' outer s, or in no orbital, as between the atoms. At the Fermi level it is so large that the named shells are a poor description. Most metals' empty p shells aren't projected on, so their neighbours' counts and shares take in part of that weight.", "The remaining notes are on the crystal's structure and ground state.", "The crystal's relaxation began in space group P3m1 with 3 atoms in the primitive cell, and ended within 0.03 Å of the higher symmetry of space group P-6m2.", "The crystal lies 48 meV per atom above another structure of this formula, one built by analogy with a form of CeAuZn, in space group P6_3/mmc."]}, "run_times": {"this_property": ["Our DFT code, r²SCAN single point with density of states (3 atoms, 972 k-points, 6,647-point k-mesh for the density of states): 42 s on 4 vCPUs (Intel Xeon)."]}}